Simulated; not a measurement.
{"formula": "Ni4Fe4PdS8", "space_group": "F-43m", "property": "orbital make-up of the electronic states", "method": {"name": "r²SCAN, with Löwdin's projections of the states", "program": "our DFT code", "known_error": "In our tests on 61 crystals, our DFT code and VASP agreed within 0.05 eV on a centre and 1 point on a share nine times in ten, but another choice of orbitals often changes a share by 10 to 60% of itself, and typically moves a centre by 0.1 eV, or by 0.3 for an early metal's d and 0.7 for a metal's p."}, "notes": ["Our DFT code projects the states on free atoms' orbitals, made orthogonal by Löwdin's method, and our own script averages over energy, so counts and shares are approximate.", "A shell's centre is the mean energy of the middle 80% of its filled states, over all its element's atoms, and its marks are the means around their 10% and 90% points. Its count includes its share of the bonds, so a formally empty shell has one too.", "Energies are from the Fermi level, and states are counted down to −12 eV, or −17 for S 3p. A shell may have gaps between its marks, so its centre is a mean and needn't be a level. Weight in a distant band can pull a mark far out, and the centre too.", "Densities of states are of both spins, and are converged to about 5%, except beside narrow peaks and in dips. Those at the Fermi level are averaged over about 0.1 eV, so beside a steep edge they take in its tail.", "The rest of the states lies in shells that aren't named, such as most elements' outer s, or in no orbital, as between the atoms. Most metals' empty p shells aren't projected on, so their neighbours' counts and shares take in part of that weight.", "The remaining notes are on the crystal's structure and ground state.", "r²SCAN can give a metal moments that are too large, or that the real one lacks, and can choose the wrong order."], "caution": "The crystal's structure or ground state is in some doubt; see the notes after the results.", "structure": {"cell": {"a": 10.3}, "sites": [["Ni", "16e", 0.3722, 0.3722, 0.3722], ["Fe", "16e", 0.6236, 0.6236, 0.6236], ["Pd", "4a", 0, 0, 0], ["S", "4c", 0.25, 0.25, 0.25], ["S", "4d", 0.75, 0.75, 0.75], ["S", "24f", 0.247, 0, 0]], "relaxed_in": "r²SCAN", "starting_structure": "a calculated one from the Alexandria database"}, "values": {"filled_shells": {"Ni 3d": {"electrons_per_atom": 8.8, "centre_eV": -2.16, "lower_mark_eV": -4.7, "upper_mark_eV": -0.8}, "Fe 3d": {"electrons_per_atom": 6.5, "centre_eV": -3.56, "lower_mark_eV": -6.0, "upper_mark_eV": -1.0}, "Pd 4d": {"electrons_per_atom": 9.0, "centre_eV": -2.97, "lower_mark_eV": -5.8, "upper_mark_eV": -1.3}, "S 3p": {"electrons_per_atom": 4.7, "centre_eV": -5.0, "lower_mark_eV": -6.8, "upper_mark_eV": -1.7}}, "states_at_the_fermi_level_per_eV_per_atom": 0.36, "mean_states_per_eV_per_atom_in_ranges_from_the_fermi_level": {"−1.5 to 0 eV": 0.76, "−0.3 to 0 eV": 0.45, "0 to 0.3 eV": 0.55, "0 to 1.5 eV": 0.77}, "shares_at_the_fermi_level_percent": {"Fe 3d": 33, "Ni 3d": 31, "S 3p": 23, "Pd 4d": 6, "the rest": 7}, "states_at_the_fermi_level_per_eV_per_atom_of_its_element": {"Ni 3d": 0.47, "Fe 3d": 0.52, "Pd 4d": 0.39, "S 3p": 0.18}}, "ground_state": {"method": "r²SCAN", "program": "our DFT code", "energy_above_hull_meV_per_atom": 7, "magnetic_order": "antiferromagnetic"}, "notes_on_the_results": {"notes": ["Within 1.5 eV of the Fermi level the density of states, per eV and atom and averaged over about 0.1 eV, is highest (1.43) at the lower end of that range. Within 1.5 eV of the Fermi level it is lowest (0.36) at the Fermi level.", "The remaining notes are on the crystal's structure and ground state.", "In its magnetic order, a distortion strains the crystal by up to 0.9% and shifts atoms by up to 0.07 Å, which is averaged out in the structure that is given."]}, "run_times": {"this_property": ["Our DFT code, r²SCAN single point with density of states (17 atoms, 7×7×7 k-mesh, 13×13×13 k-mesh for the density of states, spin-polarised): 6.0 min on 16 vCPUs (AMD EPYC)."]}}